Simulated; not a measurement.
{"formula": "Hf3Ti7Ga3Sb3", "space_group": "P-62m", "property": "Mössbauer parameters", "of": {"nucleus": "121Sb"}, "method": {"name": "r²SCAN", "program": "dft", "known_error": "In our tests its isomer shifts missed 16 measured ones by 0.5 mm/s on average, and its quadrupole couplings missed 83 measured ones of various elements, three of them Sb's, by 10% in the median."}, "notes": ["The parameters are for atoms at rest. Velocities are for the γ ray of 37.13 keV. The coupling is eQVzz, for the ground level's tabulated quadrupole moment Q of −543 mb (Stone, IAEA, INDC(NDS)-0833, 2021).", "The isomer shift is against InSb, from the density at the nucleus by a straight line that is fitted to the measured shifts of 16 sites. In our tests that line put InSb itself at +0.47 mm/s, and not at zero. How well it ranks similar crystals hasn't been tested.", "Spin–orbit coupling is left out, which can move the gradients at and beside Hf and Sb. In our tests it moved some heavy elements' by next to nothing, and Bi's in Bi₂Se₃ by over half."], "values": {"sites": {"Sb": {"isomer_shift_mm_per_s": 2.28, "quadrupole_coupling_mm_per_s": -5.73, "Vzz_1e21_V_per_m2": 13.1, "asymmetry": 0.51, "Vzz_axis": "along c"}}}, "structure": {"cell": {"a": 7.964, "c": 5.349}, "sites": [["Hf", "3f", 0.2345, 0, 0], ["Ti", "3g", 0.7423, 0, 0.5], ["Ti", "4h", "1/3", "2/3", 0.2604], ["Ga", "3g", 0.3849, 0, 0.5], ["Sb", "3f", 0.5948, 0, 0]], "relaxed_in": "r²SCAN", "starting_structure": "a calculated one, made by putting other elements into a structure from the Materials Project or the Crystallography Open Database and relaxing it with the learned potential PET-OMat"}, "ground_state": {"method": "r²SCAN", "program": "dft", "energy_above_hull_meV_per_atom": 45, "magnetic_order": "none"}, "notes_on_the_results": {"notes": ["By Löwdin's projections, Sb's valence shell holds 1.42 s and 3.68 p electrons, of which the p orbital along the axis of Vzz holds 1.16 electrons, and the two across it 1.26 each on average. These counts move charge from anions to cations, so they compare only between sites with like neighbours, and to about 0.03 electron. In our tests an imbalance of under 0.2 electron followed the gradient poorly. In a few test crystals an s electron was worth about −19 mm/s of shift, and a p electron +1."]}, "run_times": {"this_property": ["r²SCAN single point with electric field gradients (16 atoms, 768 k-points): 32 s on 16 vCPUs (AMD EPYC).", "r²SCAN single point with electric field gradients (16 atoms, 441 k-points): 52 s on 4 vCPUs (AMD EPYC).", "r²SCAN single point (16 atoms, 490 k-points): 28 s on 16 vCPUs (AMD EPYC).", "Together these used 19 vCPU-minutes."]}}